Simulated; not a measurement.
{"formula": "WFe5Ir6", "space_group": "Immm", "property": "relaxed structure and formation energy", "method": {"name": "r²SCAN", "program": "dft", "known_error": "On magnetic metals in our tests, it missed measured formation enthalpies by 0.08 eV per atom and volumes by 2% on average. Its competing phases and elements may have used any of our builds. Put on one zero, their energies agreed within 0.13 meV per atom in nine of ten, but about one magnetic run in fifty ended in another state."}, "notes": ["A learned potential took the relaxation's first steps, and DFT finished it. No distortion of lower symmetry was looked for, except any that an order of spins or orbitals brings, so the crystal may be unstable against one.", "The values with spin–orbit coupling rest on a further run, with no atom moved and the spins started along c. All the others leave it out.", "The hull is built from a list of measured and predicted phases of these elements, in the same method. Most of those were relaxed by a learned potential and then loosely by DFT, which in a few left the potential's cell as it was.", "In our tests the cohesive energies of 22 transition metals missed by 0.4 eV per atom on average, and a compound carries its elements' errors in proportion.", "The states at the Fermi level are averaged over about 0.1 eV.", "A label such as Fe1 counts that element's sites, in the structure's order.", "The formation energy is relative to bcc W, ferromagnetic bcc Fe and fcc Ir.", "Our list of phases has no other structure of this formula, so none was compared.", "r²SCAN puts the magnetic metals Cr, Fe and Co too low in energy beside many of their compounds, so one that has been made can seem unstable, most of all where that element is among its competing phases. In our tests, the formation energies of CoSb, Co₂P, Zr₂Co, HfCo₂, FeGe, FeSi and Cr₃Si lay about 0.1 to 0.2 eV per atom above measured ones, but those of Pt's alloys with Cr or Fe (CrPt₃, FePt, FePt₃ and Fe₃Pt) lay about as far below.", "r²SCAN can give a metal moments that are too large, or that the real one lacks, and can choose the wrong order."], "caution": "Some of these results are doubtful; see the notes after them.", "structure": {"cell": {"a": 3.94, "b": 7.024, "c": 11.782}, "sites": [["W", "2a", 0, 0, 0], ["Fe", "2d", 0.5, 0, 0.5], ["Fe", "4i", 0, 0, 0.3264], ["Fe", "4j", 0.5, 0, 0.1581], ["Ir", "4h", 0, 0.2394, 0.5], ["Ir", "8l", 0, 0.255, 0.1675]], "relaxed_in": "r²SCAN", "before_relaxation": {"source": "a calculated one from the Alexandria database", "space_group": "Immm", "cell": {"a": 3.828, "b": 7.374, "c": 11.487}, "sites": [["W", "2a", 0, 0, 0], ["Fe", "2d", 0.5, 0, 0.5], ["Fe", "4i", 0, 0, 0.3313], ["Fe", "4j", 0.5, 0, 0.1646], ["Ir", "4h", 0, 0.2455, 0.5], ["Ir", "8l", 0, 0.2513, 0.1685]]}}, "values": {"formation_energy_eV_per_atom": -0.183, "energy_above_hull_meV_per_atom": 61, "cohesive_energy_eV_per_atom": 6.35, "band_gap_eV": 0.0, "states_at_fermi_level_per_eV_per_atom": 0.61, "unenhanced_sommerfeld_coefficient_mJ_per_K2_per_mol_of_atoms": 1.44, "density_g_per_cm3": 16.46, "volume_Å3_per_atom": 13.58, "magnetic_order": "antiferromagnetic", "kind_of_order_is_decided_in_this_method": true, "net_moment_μB_per_formula_unit": 0.0, "formation_energy_with_spin_orbit_eV_per_atom": -0.177, "band_gap_with_spin_orbit_eV": 0.0, "states_at_fermi_level_with_spin_orbit_per_eV_per_atom": 0.61, "dimensions_of_bonding": 3, "is_polar": false, "nearest_neighbours_Å": {"Fe–Ir": 2.59, "W–Ir": 2.67}, "neighbours": {"W": "8 Ir (4 at 2.67 and 4 at 2.69 Å) and 4 Fe at 2.71 Å [cuboctahedron]", "Fe1": "8 Ir (4 at 2.59 and 4 at 2.62 Å) and 4 Fe at 2.84 Å [cuboctahedron]", "Fe2": "8 Ir (2 at 2.59, 4 at 2.62 and 2 at 2.65 Å) and 4 Fe (2 at 2.80 and 2 at 2.84 Å) [cuboctahedron]", "Fe3": "8 Ir (2 at 2.61, 4 at 2.66 and 2 at 2.68 Å), 2 W at 2.71 Å and 2 Fe at 2.80 Å [cuboctahedron]", "Ir1": "6 Fe (2 at 2.59, 2 at 2.61 and 2 at 2.65 Å), 2 W at 2.69 Å and 4 Ir at 2.79 Å [cuboctahedron]", "Ir2": "7 Fe at 2.59 to 2.68 Å, 1 W at 2.67 Å and 4 Ir (2 at 2.77 and 2 at 2.79 Å) [cuboctahedron]"}, "shortest_distances_of_other_pairs_Å": {"W–W": 3.94}, "lowest_mixture_of_other_formulas": [{"formula": "FeIr", "space_group": "Pm-3m", "share_of_atoms": 0.333, "formation_energy_eV_per_atom": -0.2, "structure_is_by_analogy": true}, {"formula": "Fe3Ir", "space_group": "P4/mmm", "share_of_atoms": 0.333, "formation_energy_eV_per_atom": -0.164, "structure_is_by_analogy": true}, {"formula": "WIr3", "space_group": "P6_3/mmc", "share_of_atoms": 0.333, "formation_energy_eV_per_atom": -0.367, "structure_is_from": "the Materials Project"}], "energy_above_that_mixture_meV_per_atom": 61}, "notes_on_the_results": {"notes": ["In its magnetic order, a distortion strains the crystal by up to 0.2% and shifts atoms by up to 0.03 Å, which is averaged out in the structure that is given."]}, "run_times": {"relaxation_and_ground_state": ["The learned potential PET-OMat, first guess at the structure, which DFT may not use (12 atoms): 13 s on 4 vCPUs (AMD EPYC).", "r²SCAN single point (12 atoms, 72 k-points, spin-polarised): 77 s on 4 vCPUs (Intel Xeon).", "r²SCAN relaxation, 6 runs (spin-polarised): from 33 s (12 atoms, 240 k-points, 6 steps) to 82 s (24 atoms, 112 k-points, 6 steps) on 16 vCPUs, summing to 5.3 min.", "r²SCAN single point (12 atoms, 300 k-points, light settings): 23 s on 4 vCPUs (Intel Xeon).", "r²SCAN single point, 33 runs (spin-polarised): from 4 s (12 atoms, 300 k-points, light settings) to 2.7 min (24 atoms, 320 k-points) on 16 vCPUs, summing to 19 min.", "r²SCAN single point with band energies (24 atoms, 320 k-points, bands at 216 k-points, spin-polarised): 3.0 min on 16 vCPUs (Intel Xeon).", "r²SCAN single point with density of states (24 atoms, 60 k-points, 480-point k-mesh for the density of states, spin-polarised): 73 s on 16 vCPUs (Intel Xeon).", "r²SCAN+SOC single point with density of states (24 atoms, 60 k-points, 480-point k-mesh for the density of states): 5.2 min on 16 vCPUs (Intel Xeon).", "Together these used 9.1 vCPU-hours."]}}